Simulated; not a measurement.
{"formula": "Rh5InAl4", "space_group": "P4/mmm", "property": "Bader charges", "method": {"name": "r²SCAN, with Bader's analysis of the density", "program": "our DFT code", "known_error": "In our tests on over 100 crystals, our DFT code's and VASP's mean charges of an element differed by 0.01 e in the median, and by about 0.3 e at most, in perchlorates, where our DFT code's match a calculation with all the electrons."}, "notes": ["Sites are numbered by element in the order of the structure's list, and are given only where an element's atoms differ by 0.05 e or more.", "A Bader charge is not an oxidation state: in a salt it's usually smaller, and in an alloy it also counts how the atoms share the space.", "Our own script averages the atoms' charges, and gives any maximum of the density on a bond between two like atoms of a non-metal or metalloid to those atoms.", "Electrons between the atoms, as in an electride, count as an atom's unless the density has a maximum there."], "structure": {"cell": {"a": 2.971, "c": 15.715}, "sites": [["Rh", "1a", 0, 0, 0], ["Rh", "2g", 0, 0, 0.1892], ["Rh", "2g", 0, 0, 0.3791], ["In", "1d", 0.5, 0.5, 0.5], ["Al", "2h", 0.5, 0.5, 0.0958], ["Al", "2h", 0.5, 0.5, 0.2881]], "relaxed_in": "r²SCAN", "starting_structure": "a calculated one from the Alexandria database"}, "values": {"mean_charges_e": {"Rh": -1.79, "In": 0.6, "Al": 2.09}, "charges_of_unlike_sites_e": {"Rh1": -2.03, "Rh2": -2.01, "Rh3": -1.45}, "mean_basin_volumes_Å3": {"Rh": 20.7, "In": 15.3, "Al": 5.0}}, "ground_state": {"method": "r²SCAN", "program": "our DFT code", "energy_above_hull_meV_per_atom": 4, "magnetic_order": "none"}, "run_times": {"this_property": ["Our DFT code, r²SCAN single point with Bader charges (10 atoms, 676 k-points): 21 s on 4 vCPUs (AMD EPYC)."]}}